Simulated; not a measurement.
{"formula": "NdCoSi2", "space_group": "Cmcm", "property": "electron–phonon coupling and superconductivity", "method": {"name": "Harmonic phonons and their coupling to the electrons by linear response in r²SCAN, without spin–orbit coupling, and then the isotropic Eliashberg equations, with an assumed μ* of 0.13, the conventional value (arXiv:cond-mat/9604124), which we take at the phonons' root mean square energy", "program": "our DFT code", "known_error": "In our tests on 39 superconductors it gave 0.3 to 5.5 times the measured transition temperature, and typically 1.3 times, on 20 its λ was typically 1.5 times the value inferred from experiment, and a few metals that hardly superconduct, or don't, got transitions of up to 12 K, but no crystal in those tests has 4f moments."}, "notes": ["The mesh of phonons stands for a supercell 12 Å wide. The electrons' smearing of 0.4 eV, with which the phonons were calculated, can hide a weak charge-density wave. For the sums over the Fermi surface, the phonons and their coupling were interpolated onto a much denser mesh.", "The 4f moments of Nd, which would break the pairs and could remove any transition, are left out.", "Our own script gets the gap at 0 K, which is Δ and not 2Δ, from the isotropic transition by Mitrović's fit, the coherence length from that gap, and the penetration depth from λ and the plasma energy, as means over directions for a crystal without defects.", "The remaining notes are on the crystal's structure and ground state.", "Nd is calculated as trivalent, with its 4f electrons held in the core, so their moment and levels are left out. Its PAW file is pslibrary's, regenerated with an added f projector that was set by agreement with VASP."], "structure": {"cell": {"a": 4.154, "b": 16.311, "c": 4.044}, "sites": [["Nd", "4c", 0, 0.1079, 0.25], ["Co", "4c", 0, 0.3183, 0.25], ["Si", "4c", 0, 0.4559, 0.25], ["Si", "4c", 0, 0.75, 0.25]], "relaxed_in": "r²SCAN", "starting_structure": "a calculated one from the Materials Project"}, "values": {"electron_phonon_coupling_lambda": 0.59, "lambda_by_the_element_that_moves": {"Nd": 0.16, "Co": 0.2, "Si": 0.23}, "three_lowest_branches_share_of_lambda_percent": 40, "most_strongly_coupled_share_of_the_zone_that_gives_half_of_lambda_percent": 40, "superconducting_temperature_without_4f_moments_K": 2.4, "superconducting_temperature_at_other_mu_star_without_4f_moments_K": {"0.10": 3.6, "0.16": 1.5}, "superconducting_temperature_anisotropic_without_4f_moments_K": 2.5, "superconducting_temperature_by_mcmillans_formula_without_4f_moments_K": 2.8, "superconducting_temperature_by_allen_and_dynes_formula_without_4f_moments_K": 2.8, "superconducting_gap_without_4f_moments_meV": 0.37, "gap_spread_without_4f_moments_percent": 54, "london_penetration_depth_without_4f_moments_nm": 57, "coherence_length_without_4f_moments_nm": 190, "sommerfeld_coefficient_with_phonon_enhancement_mJ_per_K2_per_mol_of_formula_units": 6.9, "states_of_both_spins_at_fermi_level_per_eV_per_atom": 0.46, "plasma_energy_eV": 4.4, "root_mean_square_fermi_speed_1e6_m_per_s": 0.53, "coupling_weighted_logarithmic_mean_phonon_energy_meV": 16, "coupling_weighted_root_mean_square_phonon_energy_meV": 21, "lambda_times_mean_square_phonon_energy_meV2": 270, "phonon_energy_below_which_half_of_lambda_lies_meV": 14, "highest_phonon_energy_meV": 49}, "ground_state": {"method": "r²SCAN", "program": "our DFT code", "energy_above_hull_meV_per_atom": 0, "magnetic_order_without_4f_moments": "none"}, "notes_on_the_results": {"notes": ["The anisotropic transition temperature is from equations that let the gap vary over the Fermi surface, and follow the density of states away from the Fermi level. At a quarter of that temperature, the middle 90% of the states at the Fermi level have gaps of 0.27 to 0.47 meV, a spread of 54% of their mean.", "With an eighth of the points on the mesh for the Fermi surface, λ comes out within 1%, and the transition within 0.1 K. The full mesh's density of states is within 3% of the converged one. The phonons' own mesh wasn't refined. The phonons were calculated directly at none of the wavevectors that would double the primitive cell, so an instability there could be missed."]}, "run_times": {"this_property": ["Our DFT code, r²SCAN single point, 2 runs (8 atoms): 6 s (64 k-points) and 22 s (630 k-points) on 4 vCPUs (AMD EPYC).", "Our DFT code, r²SCAN relaxation, 2 runs (8 atoms): 10 s (270 k-points, 2 steps) and 11 s (630 k-points, 4 steps) on 16 vCPUs (AMD EPYC).", "Our DFT code, r²SCAN DFPT electron–phonon coupling with its ground state, Boltzmann resistivity and Eliashberg equations (8 atoms, 405 k-points, 15-point q-mesh, 7,680-point fine k- and q-mesh): 45 min on 60 vCPUs (Intel Xeon).", "Together these used 45 vCPU-hours."]}}